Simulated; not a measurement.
{"formula": "C18H28CoN6O12", "space_group": "P-1", "property": "relaxed structure and formation energy", "method": {"name": "r²SCAN+rVV10", "program": "dft", "known_error": "On molecular and organic crystals with hydrogen in our tests, none with a Hubbard U, it put 14 formation energies 0.1 eV per atom below their measured enthalpies, and made volumes 5% too small, on average. Its competing phases and elements may have used any of our builds. Put on one zero, their energies agreed within 0.13 meV per atom in nine of ten, but about one magnetic run in fifty ended in another state."}, "notes": ["The hull is built from a list of measured and predicted phases of these elements, in the same method. Most of those were relaxed by a learned potential and then loosely by DFT, which in a few left the potential's cell as it was.", "In our tests the cohesive energies of 22 transition metals missed by 0.4 eV per atom on average, and a compound carries its elements' errors in proportion.", "The formation energy leaves out zero-point energy, which matters with so much hydrogen, and in our tests those of compounds rich in N–H bonds lay 0.06 to 0.19 eV per atom below their measured enthalpies.", "The cohesive energy is relative to free atoms, and not to free molecules.", "An organic compound can lie far above the hull and still keep, since its bonds change only over high barriers.", "The groups are judged by their atoms' distances, and leave out bonds to metals.", "A label such as N1 counts that element's sites, in the structure's order.", "The formation energy is relative to N₂ molecules, H₂ molecules, ferromagnetic fcc Co (lower in r²SCAN+rVV10 than its usual form), graphite and O₂ molecules.", "Our list of phases has no other structure of this formula, so none was compared.", "Without a U, the gap in r²SCAN+rVV10 of a compound with moments on an open d shell can be several times too narrow.", "r²SCAN+rVV10 can choose the wrong magnetic order, or give one to a crystal that really has none."], "caution": "Some of these results are doubtful; see the notes after them.", "structure": {"cell": {"a": 7.007, "b": 9.211, "c": 10.524, "alpha": 66.52, "beta": 85.45, "gamma": 67.75}, "sites": [["N", "2i", 0.0935, 0.739, 0.0578], ["N", "2i", 0.1768, 0.4622, 0.1254], ["N", "2i", 0.3465, 0.8835, 0.4177], ["H", "2i", 0.0286, 0.9475, 0.4023], ["H", "2i", 0.1126, 0.2803, 0.7219], ["H", "2i", 0.1038, 0.5364, 0.3765], ["H", "2i", 0.1037, 0.4898, 0.6841], ["H", "2i", 0.1689, 0.7543, 0.5447], ["H", "2i", 0.18, 0.7638, 0.3707], ["H", "2i", 0.184, 0.3372, 0.1893], ["H", "2i", 0.2983, 0.0699, 0.0694], ["H", "2i", 0.3328, 0.1994, 0.5578], ["H", "2i", 0.3992, 0.8838, 0.0753], ["H", "2i", 0.3795, 0.6129, 0.7744], ["H", "2i", 0.4258, 0.3369, 0.5916], ["H", "2i", 0.4435, 0.3278, 0.4247], ["H", "2i", 0.4755, 0.0629, 0.3353], ["Co", "1a", 0, 0, 0], ["C", "2i", 0.0132, 0.4096, 0.7099], ["C", "2i", 0.0846, 0.5981, 0.1591], ["C", "2i", 0.17, 0.8338, 0.4355], ["C", "2i", 0.1946, 0.691, 0.9564], ["C", "2i", 0.2328, 0.8222, 0.8328], ["C", "2i", 0.2483, 0.5171, 0.9969], ["C", "2i", 0.3281, 0.0445, 0.3469], ["C", "2i", 0.3575, 0.4043, 0.9266], ["C", "2i", 0.452, 0.2532, 0.5363], ["O", "2i", 0.1661, 0.9712, 0.8286], ["O", "2i", 0.1606, 0.1672, 0.2968], ["O", "2i", 0.2752, 0.9642, 0.0965], ["O", "2i", 0.3335, 0.7772, 0.7399], ["O", "2i", 0.3909, 0.2494, 0.9818], ["O", "2i", 0.4178, 0.4738, 0.805]], "relaxed_in": "r²SCAN+rVV10", "before_relaxation": {"source": "a measured one from the Crystallography Open Database", "space_group": "P-1", "cell": {"a": 7.198, "b": 9.218, "c": 10.866, "alpha": 65.17, "beta": 83.46, "gamma": 68.25}, "sites": [["N", "2i", 0.0922, 0.7355, 0.056], ["N", "2i", 0.1798, 0.4572, 0.1217], ["N", "2i", 0.3482, 0.8707, 0.4126], ["H", "2i", 0.0566, 0.9173, 0.4146], ["H", "2i", 0.0703, 0.3108, 0.7134], ["H", "2i", 0.0882, 0.5048, 0.3597], ["H", "2i", 0.1121, 0.4703, 0.7039], ["H", "2i", 0.1787, 0.75, 0.5369], ["H", "2i", 0.1825, 0.7516, 0.3919], ["H", "2i", 0.1932, 0.3523, 0.1713], ["H", "2i", 0.2857, 0.0585, 0.0685], ["H", "2i", 0.3539, 0.2136, 0.5754], ["H", "2i", 0.3716, 0.9017, 0.0643], ["H", "2i", 0.391, 0.585, 0.788], ["H", "2i", 0.4384, 0.3461, 0.5788], ["H", "2i", 0.445, 0.3176, 0.4457], ["H", "2i", 0.4476, 0.0563, 0.3227], ["Co", "1a", 0, 0, 0], ["C", "2i", 0.0105, 0.4224, 0.714], ["C", "2i", 0.0862, 0.5915, 0.1556], ["C", "2i", 0.1773, 0.818, 0.4414], ["C", "2i", 0.1936, 0.6909, 0.955], ["C", "2i", 0.226, 0.8282, 0.8316], ["C", "2i", 0.2493, 0.5176, 0.9945], ["C", "2i", 0.3306, 0.0318, 0.3411], ["C", "2i", 0.3636, 0.4049, 0.925], ["C", "2i", 0.4556, 0.263, 0.5431], ["O", "2i", 0.1583, 0.9763, 0.8248], ["O", "2i", 0.1703, 0.1528, 0.2967], ["O", "2i", 0.2666, 0.9665, 0.0855], ["O", "2i", 0.3261, 0.7869, 0.7379], ["O", "2i", 0.399, 0.2492, 0.9836], ["O", "2i", 0.4205, 0.4783, 0.8062]]}}, "values": {"formation_energy_eV_per_atom": -0.521, "energy_above_hull_meV_per_atom": 138, "cohesive_energy_eV_per_atom": 4.71, "band_gap_eV": 1.94, "gap_is_direct": false, "least_direct_gap_eV": 1.97, "density_g_per_cm3": 1.67, "volume_Å3_per_atom": 8.84, "magnetic_order": "ferromagnetic", "kind_of_order_is_decided_in_this_method": false, "net_moment_μB_per_formula_unit": 3.0, "covalent_groups_of_non_metals_per_formula_unit": {"C6H5N2O4": 2, "C3H7NO": 2, "H2O": 2}, "dimensions_of_bonding": 0, "is_polar": false, "nearest_neighbours_Å": {"H–O": 0.97, "N–H": 1.06, "H–C": 1.09, "C–O": 1.24, "N–C": 1.33, "N–Co": 2.07}, "neighbours": {"N1": "2 C at 1.33 and 1.36 Å (107° apart) and 1 Co at 2.07 Å", "N2": "1 H at 1.06 Å and 2 C at 1.35 and 1.37 Å (C–N–C 108°)", "N3": "3 C (1 at 1.33 and 2 at 1.45 Å)", "H1, H2, H3, H4, H5, H6, H9, H12, H13 and H14": "1 C at 1.09 to 1.10 Å", "H7": "1 N at 1.06 Å, facing 1 O at 1.58 Å (N–H···O 170°)", "H8 and H10": "1 O at 0.97 to 0.98 Å, facing 1 O at 1.76 to 1.87 Å (O–H···O 163 to 174°)", "H11": "2 O at 1.11 and 1.32 Å (179° apart)", "Co": "2 N at 2.07 Å and 4 O (2 at 2.10 and 2 at 2.12 Å) [CoN₂O₄ octahedron, angles 79 to 101°]", "C1": "3 H at 1.09 Å and 1 C at 1.48 Å", "C2": "2 N at 1.33 and 1.35 Å and 1 C at 1.48 Å", "C3 and C9": "3 H at 1.09 to 1.10 Å and 1 N at 1.45 Å", "C4 and C6": "1 N at 1.36 to 1.37 Å and 2 C at 1.38 to 1.47 Å", "C5 and C8": "2 O at 1.24 to 1.30 Å (122 to 125° apart) and 1 C at 1.46 to 1.47 Å", "C7": "1 H at 1.10 Å, 1 O at 1.25 Å and 1 N at 1.33 Å (O–C–N 124°)", "O1": "1 C at 1.25 Å and 1 Co at 2.12 Å (C–O–Co 114°)", "O2 and O5": "1 C at 1.24 to 1.25 Å", "O3": "2 H at 0.97 and 0.98 Å (106° apart) and 1 Co at 2.10 Å", "O4": "1 C at 1.27 Å and 1 H at 1.32 Å", "O6": "1 H at 1.11 Å and 1 C at 1.30 Å"}, "lowest_mixture_of_other_formulas": [{"formula": "(NH4)2CO3·H2O", "space_group": "Pnma", "share_of_atoms": 0.654, "formation_energy_eV_per_atom": -0.855, "structure_is_from": "OQMD"}, {"formula": "C", "share_of_atoms": 0.231}, {"formula": "NH4CH2O2N", "space_group": "Ibam", "share_of_atoms": 0.085, "formation_energy_eV_per_atom": -0.731, "structure_is_from": "the Materials Project"}, {"formula": "Co3O4", "space_group": "Fd-3m", "share_of_atoms": 0.027, "formation_energy_eV_per_atom": -1.409, "structure_is_from": "the Materials Project"}, {"formula": "Co", "share_of_atoms": 0.004}], "energy_above_that_mixture_meV_per_atom": 138}, "measured": ["The calculation began from the structure of COD 2221809 (Tang, Acta Crystallographica E, 2009, doi:10.1107/S1600536809012902)."], "notes_on_the_results": {"notes": ["DFT reaches this structure both by itself and after a learned potential has taken the relaxation's first steps. No distortion of lower symmetry was looked for, except any that an order of spins or orbitals brings, so the crystal may be unstable against one.", "Its volume ends 5% smaller than in the measured structure from which it began. The calculation leaves out thermal and zero-point expansion.", "The strongest bonds, judged by their lengths, form separate CoC₁₂O₁₀N₄H₁₄ and C₃H₇ON groups, and the shortest contact between those is H–O at 1.58 Å. Between atoms other than H it is N–O at 2.63 Å.", "The magnetic order is undecided, since the lowest states are too close to rank with confidence. The spins lie 7.0 Å or more apart and hardly couple, so they would be paramagnetic at all but the lowest temperatures.", "The band gap runs from the top of the valence bands at the zone-boundary point k = (0, 0.5, 0) in the minority spin to the bottom of the conduction bands at the zone-boundary point k = (0, 0, 0.5) in the other. The least direct gap within one spin lies at the zone-boundary point k = (0, 0.5, 0). Here k is in the reciprocal axes of the conventional cell."]}, "run_times": {"relaxation_and_ground_state": ["The learned potential PET-OMat, first guess at the structure, which DFT may not use (65 atoms): 77 s on 4 vCPUs (AMD EPYC).", "r²SCAN+rVV10 single point, 19 runs: from 7 s (65 atoms, 12 k-points, light settings) to 1.7 min (65 atoms, 72 k-points, spin-polarised) on 16 vCPUs, summing to 8.1 min.", "r²SCAN+rVV10 relaxation, 8 runs (spin-polarised): from 19 s (65 atoms, 24 k-points, 2 steps) to 2.4 min (130 atoms, 36 k-points, 2 steps) on 16 vCPUs, summing to 13 min.", "r²SCAN+rVV10 single point with band energies, 2 runs (65 atoms, 72 k-points, spin-polarised): 54 s (bands at 30 k-points) and 66 s (bands at 94 k-points) on 16 vCPUs (AMD EPYC).", "Together these used 6.2 vCPU-hours."]}}